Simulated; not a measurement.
{"formula": "C12H14O4Zn", "space_group": "Cc", "property": "electric field gradients and quadrupole couplings", "method": {"name": "r²SCAN+rVV10", "program": "dft", "known_error": "In our tests on 74 crystals, 83 quadrupole couplings of various elements lay typically 10% from the measured ones, and within 25% four times in five, though small ones can be far off."}, "notes": ["The gradients are for atoms at rest. Vzz is the tensor's principal value of largest size. A coupling is the size of eQVzz/h, for the isotope's tabulated quadrupole moment Q (Stone, IAEA, INDC(NDS)-0833, 2021). A site's number counts its element's sites in the structure's order.", "Our tests had no ²H. Where water or a CH₃, NH₃ or NH₄ group turns, a measured coupling is an average, and can be far smaller.", "The remaining notes are on the crystal's structure and ground state.", "The gap in r²SCAN+rVV10 is typically 20 to 30% too narrow, by our tests."], "caution": "Some of these results are doubtful; see the notes after them.", "values": {"sites": {"Zn": {"Vzz_1e21_V_per_m2": -3.79, "asymmetry": 0.45, "Vzz_axis": "at 38° to its shortest bond (to O)", "isotope": "67Zn", "quadrupole_coupling_size_MHz": 11.2, "highest_NQR_line_MHz": 3.23}, "H1": {"Vzz_1e21_V_per_m2": 2.69, "asymmetry": 0.03, "isotope": "2H", "quadrupole_coupling_size_MHz": 0.186, "highest_NQR_line_MHz": 0.14}, "H2": {"Vzz_1e21_V_per_m2": 2.75, "asymmetry": 0.01, "isotope": "2H", "quadrupole_coupling_size_MHz": 0.19, "highest_NQR_line_MHz": 0.143}, "H3": {"Vzz_1e21_V_per_m2": 2.71, "asymmetry": 0.02, "isotope": "2H", "quadrupole_coupling_size_MHz": 0.187, "highest_NQR_line_MHz": 0.141}, "H4": {"Vzz_1e21_V_per_m2": 2.73, "asymmetry": 0.01, "isotope": "2H", "quadrupole_coupling_size_MHz": 0.189, "highest_NQR_line_MHz": 0.142}, "H5": {"Vzz_1e21_V_per_m2": 2.74, "asymmetry": 0.02, "isotope": "2H", "quadrupole_coupling_size_MHz": 0.19, "highest_NQR_line_MHz": 0.143}, "H6": {"Vzz_1e21_V_per_m2": 2.71, "asymmetry": 0.03, "isotope": "2H", "quadrupole_coupling_size_MHz": 0.187, "highest_NQR_line_MHz": 0.142}, "H7": {"Vzz_1e21_V_per_m2": 2.74, "asymmetry": 0.02, "isotope": "2H", "quadrupole_coupling_size_MHz": 0.189, "highest_NQR_line_MHz": 0.143}, "H8": {"Vzz_1e21_V_per_m2": 2.7, "asymmetry": 0.02, "isotope": "2H", "quadrupole_coupling_size_MHz": 0.186, "highest_NQR_line_MHz": 0.141}, "H9": {"Vzz_1e21_V_per_m2": 2.73, "asymmetry": 0.01, "isotope": "2H", "quadrupole_coupling_size_MHz": 0.189, "highest_NQR_line_MHz": 0.142}, "H10": {"Vzz_1e21_V_per_m2": 2.77, "asymmetry": 0.02, "isotope": "2H", "quadrupole_coupling_size_MHz": 0.192, "highest_NQR_line_MHz": 0.145}, "H11": {"Vzz_1e21_V_per_m2": 2.72, "asymmetry": 0.01, "isotope": "2H", "quadrupole_coupling_size_MHz": 0.188, "highest_NQR_line_MHz": 0.142}, "H12": {"Vzz_1e21_V_per_m2": 2.74, "asymmetry": 0.01, "isotope": "2H", "quadrupole_coupling_size_MHz": 0.189, "highest_NQR_line_MHz": 0.142}, "H13": {"Vzz_1e21_V_per_m2": 2.76, "asymmetry": 0.02, "isotope": "2H", "quadrupole_coupling_size_MHz": 0.191, "highest_NQR_line_MHz": 0.144}, "H14": {"Vzz_1e21_V_per_m2": 2.75, "asymmetry": 0.01, "isotope": "2H", "quadrupole_coupling_size_MHz": 0.19, "highest_NQR_line_MHz": 0.143}, "C1": {"Vzz_1e21_V_per_m2": -0.44, "asymmetry": 0.75}, "C2": {"Vzz_1e21_V_per_m2": 0.62, "asymmetry": 0.73}, "C3": {"Vzz_1e21_V_per_m2": 0.56, "asymmetry": 0.63}, "C4": {"Vzz_1e21_V_per_m2": 0.75, "asymmetry": 0.64}, "C5": {"Vzz_1e21_V_per_m2": 4.37, "asymmetry": 0.62}, "C6": {"Vzz_1e21_V_per_m2": 0.88, "asymmetry": 0.73}, "C7": {"Vzz_1e21_V_per_m2": 4.26, "asymmetry": 0.63}, "C8": {"Vzz_1e21_V_per_m2": 0.66, "asymmetry": 0.74}, "C9": {"Vzz_1e21_V_per_m2": -0.48, "asymmetry": 0.51}, "C10": {"Vzz_1e21_V_per_m2": 0.5, "asymmetry": 0.92}, "C11": {"Vzz_1e21_V_per_m2": -0.34, "asymmetry": 0.26}, "C12": {"Vzz_1e21_V_per_m2": -0.75, "asymmetry": 0.62}, "O1": {"Vzz_1e21_V_per_m2": -10.5, "asymmetry": 0.87, "isotope": "17O", "quadrupole_coupling_size_MHz": 6.49, "highest_NQR_line_MHz": 1.75}, "O2": {"Vzz_1e21_V_per_m2": -13.8, "asymmetry": 0.72, "isotope": "17O", "quadrupole_coupling_size_MHz": 8.52, "highest_NQR_line_MHz": 2.36}, "O3": {"Vzz_1e21_V_per_m2": -12.3, "asymmetry": 0.85, "isotope": "17O", "quadrupole_coupling_size_MHz": 7.58, "highest_NQR_line_MHz": 2.06}, "O4": {"Vzz_1e21_V_per_m2": -12.1, "asymmetry": 0.78, "isotope": "17O", "quadrupole_coupling_size_MHz": 7.52, "highest_NQR_line_MHz": 2.06}}}, "structure": {"cell": {"a": 7.807, "b": 19.938, "c": 6.662, "beta": 90.83}, "sites": [["Zn", "4a", 0.0046, 0.0373, -0.0145], ["H", "4a", -0.0027, 0.4089, 0.3784], ["H", "4a", 0.0252, 0.2289, 0.2114], ["H", "4a", 0.0628, 0.4462, 0.8331], ["H", "4a", 0.0695, 0.2385, 0.8435], ["H", "4a", 0.1283, 0.3366, 0.3834], ["H", "4a", 0.1414, 0.1673, 0.571], ["H", "4a", 0.213, 0.0931, 0.691], ["H", "4a", 0.249, 0.3424, 0.8436], ["H", "4a", 0.2783, 0.298, 0.0713], ["H", "4a", 0.2919, 0.2074, 0.2574], ["H", "4a", 0.3181, 0.1934, 0.8749], ["H", "4a", 0.3287, 0.2713, 0.5789], ["H", "4a", 0.4635, 0.1611, 0.1594], ["H", "4a", 0.4578, 0.0265, 0.5512], ["C", "4a", 0.0286, 0.2827, 0.9278], ["C", "4a", 0.0369, 0.365, 0.2912], ["C", "4a", 0.1261, 0.3884, 0.0994], ["C", "4a", 0.1849, 0.3261, 0.9806], ["C", "4a", 0.2134, 0.0737, 0.2968], ["C", "4a", 0.2552, 0.1374, 0.6089], ["C", "4a", 0.2845, 0.429, 0.1544], ["C", "4a", 0.3436, 0.1147, 0.4139], ["C", "4a", 0.3813, 0.1783, 0.7367], ["C", "4a", 0.4028, 0.1767, 0.2985], ["C", "4a", 0.4393, 0.24, 0.6194], ["C", "4a", 0.4998, 0.071, 0.4696], ["O", "4a", 0.1379, 0.0998, 0.1464], ["O", "4a", 0.1834, 0.0145, 0.3551], ["O", "4a", 0.3121, 0.482, 0.0552], ["O", "4a", 0.3803, 0.4065, 0.2929]], "relaxed_in": "r²SCAN+rVV10", "starting_structure": "a measured one from the Crystallography Open Database"}, "ground_state": {"method": "r²SCAN+rVV10", "program": "dft", "energy_above_hull_meV_per_atom": 95, "magnetic_order": "none"}, "notes_on_the_results": {"notes": ["Where the asymmetry is near 1, Vzz's sign and axis say little."]}, "run_times": {"this_property": ["r²SCAN+rVV10 single point with electric field gradients (62 atoms, 72 k-points): 37 s on 16 vCPUs (AMD EPYC)."]}}